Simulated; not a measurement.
{"formula": "Cu2GaSbS4", "space_group": "Pmn2_1", "property": "effective masses", "method": {"name": "r²SCAN without spin–orbit coupling or phonons, as the bare bands' conductivity masses, averaged over each edge's carriers at 300 K", "program": "The DFT code and BoltzTraP2 26.3.1", "known_error": "In our tests against HSE06 with spin–orbit coupling, r²SCAN's mean masses were 8% off for the electrons of 12 semiconductors and 13% off for the holes of nine, which were mostly too light."}, "notes": ["A carrier's mass is the harmonic mean over directions.", "The distance to the next band is the least at one k-point, among the states within 0.1 eV of the edge.", "Spin–orbit coupling on its heavy atoms can change the masses markedly.", "Coordinates of k are in the reciprocal axes of the conventional cell.", "The remaining notes are on the crystal's structure and ground state.", "r²SCAN puts Cu's and Ag's filled d levels too high, so such a compound's gap is typically 0.6 to 1.1 eV too narrow, and can close."], "caution": "Some of these results are doubtful; see the notes after them.", "structure": {"cell": {"a": 7.801, "b": 6.525, "c": 6.525}, "sites": [["Cu", "4b", 0.2479, 0.1736, 0], ["Ga", "2a", 0, 0.3195, 0.4976], ["Sb", "2a", 0, 0.6622, 0.9985], ["S", "2a", 0, 0.2931, 0.8517], ["S", "2a", 0, 0.6584, 0.4285], ["S", "4b", 0.2253, 0.1476, 0.3503]], "relaxed_in": "r²SCAN", "starting_structure": "a calculated one from the Alexandria database"}, "values": {"electron_mass_mₑ": 0.57, "electron_masses_by_direction_mₑ": {"along a": 0.39, "along c": 0.45, "along b": 2.2}, "electron_density_of_states_mass_mₑ": 1.1, "effective_density_of_conduction_states_at_300_K_per_cm3": 2.8e+19, "conduction_bottom_at": "near k = (0, 0, 0.48)", "distance_to_the_next_conduction_band_eV": 0.0, "hole_mass_mₑ": 1.9, "hole_masses_by_direction_mₑ": {"along a": 1.6, "along c": 1.8, "along b": 2.3}, "hole_density_of_states_mass_mₑ": 3.5, "effective_density_of_valence_states_at_300_K_per_cm3": 1.7e+20, "valence_top_at": "Γ", "distance_to_the_next_valence_band_eV": 0.0}, "ground_state": {"method": "r²SCAN", "program": "dft", "energy_above_hull_meV_per_atom": 113, "magnetic_order": "none"}, "notes_on_the_results": {"notes": ["HSE06 puts the valence top near k = (0.33, 0, 0.25), so the holes' masses may differ from these."]}, "run_times": {"this_property": ["r²SCAN single point with band energies, 6 runs (16 atoms, 72 k-points): from 14 s (bands at 36 k-points) to 51 s (bands at 320 k-points) on 16 vCPUs, summing to 3.4 min.", "r²SCAN single point with band energies (16 atoms, 72 k-points, bands at 1 k-point): 23 s on 4 vCPUs (AMD EPYC).", "BoltzTraP2, band interpolation and Boltzmann transport (16 atoms, 7 bands, 716 irreducible k-points): 19 s on 4 vCPUs (AMD EPYC).", "Together these used 58 vCPU-minutes."]}}